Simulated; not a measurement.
{"material": "amorphous Zn₅₄Ge₃₀Mg₉Ga₇ oxide", "nominal_atomic_percent": {"Ga": 3.0, "Ge": 12.85, "Mg": 3.85, "O": 57.17, "Zn": 23.13}, "how_its_cells_were_made": "The learned potential PET-MAD-S 1.6 cooled 6 melts of about 99 atoms (starting temperature 3000 to 3700 K) at 67 to 82 K/ps, with its pressure corrected to DFT's, to 45% of their starting temperature, and then to 300 K in a few ps. VASP, in r²SCAN+rVV10 without spin, then relaxed each glass's atoms and volume at 0 K. Springs kept the hot anions from pairing. So fast a quench leaves more disorder than a real glass has, and the composition may really crystallise or unmix.", "cell": "Number 5 of 6. One cell's values scatter about the glass's.", "atoms_in_the_cell": {"Ga": 2, "Ge": 13, "Mg": 4, "O": 56, "Zn": 23}, "structure": {"method": "A learned potential's quench, last relaxed in r²SCAN+rVV10 by our DFT code.", "cubic_cell_side_angstrom": 10.66, "positions_angstrom": {"Ga": [[5.11, 3.95, 7.18], [1.71, 1.84, 3.35]], "Ge": [[2.92, 7.05, 4.65], [9.41, 7.01, 1.57], [9.16, 0.8, 9.18], [5.27, 9.52, 2.57], [3.27, 1.9, 6.16], [2.08, 8.75, 2.22], [9.36, 9.62, 6.78], [9.39, 4.84, 6.15], [10.3, 5.36, 9.09], [4.15, 1.48, 9.23], [8.93, 2.25, 1.97], [6.53, 6.18, 5.62], [1.07, 8.21, 8.83]], "Mg": [[4.57, 1.71, 1.64], [8.5, 8.22, 9.17], [3.22, 9.67, 8.13], [4.11, 6.25, 1.76]], "O": [[3.84, 3.63, 5.71], [10.02, 5.56, 4.68], [6.46, 3.17, 6.11], [6.57, 7.82, 9.52], [5.57, 10.59, 1.23], [7.93, 5.7, 6.67], [1.57, 7.82, 3.68], [2.86, 4.64, 0.81], [9.12, 7.98, 3.02], [8.82, 0.52, 2.33], [10.63, 5.2, 7.36], [0.42, 1.08, 4.38], [10.19, 8.41, 8.03], [0.41, 3.94, 9.76], [0.87, 9.86, 1.72], [5.69, 10.2, 4.13], [0.83, 6.62, 9.62], [6.56, 5.33, 4.11], [2.76, 7.57, 1.13], [5.31, 3.12, 2.78], [3.11, 0.18, 6.62], [0.06, 5.88, 1.79], [7.9, 6.09, 1.6], [7.81, 9.02, 7.32], [4.66, 10.47, 9.16], [5.03, 2.39, 10.43], [5.5, 5.33, 0.79], [9.38, 3.11, 6.06], [9.52, 8.18, 0.29], [2.45, 1.75, 9.53], [7.84, 2.87, 0.74], [1.74, 3.7, 3.74], [2.09, 6.13, 5.87], [6.92, 7.75, 5.02], [3.43, 4.58, 8.38], [1.7, 9.66, 9.55], [2.54, 7.9, 7.93], [6.07, 4.32, 8.8], [10.24, 0.99, 10.53], [4.48, 2.14, 7.62], [8.74, 6.01, 9.4], [8.36, 0.28, 5.65], [10.1, 0.4, 7.66], [3.72, 5.93, 3.59], [5.68, 7.86, 2.14], [3.47, 9.66, 2.82], [2.48, 1.66, 1.65], [8.09, 1.99, 8.52], [1.68, 2.64, 6.73], [3.27, 1.42, 4.41], [10.61, 2.84, 1.96], [8.31, 3.3, 3.25], [3.9, 8.25, 5.36], [10.22, 9.15, 5.34], [8.15, 10.17, 9.86], [5.28, 5.93, 6.82]], "Zn": [[1.61, 6.06, 0.65], [7.82, 1.95, 6.55], [3.29, 6.25, 7.45], [9.58, 9.99, 0.99], [6.8, 4.24, 1.81], [6.95, 2.93, 9.74], [1.84, 4.29, 5.6], [6.92, 6.01, 8.55], [7.23, 7.11, 3.22], [10.37, 7.47, 4.47], [1.51, 3.24, 0.78], [6.87, 9.58, 5.57], [1.5, 0.46, 0.19], [4.37, 4.43, 10.14], [6.22, 9.8, 10.1], [3.7, 10.11, 4.88], [10.54, 4.4, 3.17], [6.62, 3.28, 4.25], [1.86, 3.41, 8.56], [0.07, 1.68, 6.16], [9.58, 10.58, 4.03], [3.84, 3.97, 3.7], [6.52, 6.9, 0.47]]}}, "density": {"method": "The volume that VASP's r²SCAN+rVV10 gave after the learned potential's quench.", "known_error": "It was 4% from the measured density (root mean square) in 45 oxide glasses and dense films.", "g_per_cm3": 4.91}, "thermal_conductivity": {"method": "Calculated by the harmonic theory of Allen and Feldman, in r²SCAN+rVV10 without spin, by our plane-wave PAW DFT code. That relaxed the cell's atoms again at its volume, to 0.003 eV/Å, and found its force constants by perturbation theory, at 500 eV and Γ. They were interpolated to 4×4×4 wavevectors, with the long-ranged forces of the Born charges. A mode's diffusivity sums its couplings to the others by the heat flux, and we gave that sum's delta function a Gaussian's standard deviation of 1 meV, which is four spacings of the lower half of the modes. The modes have Bose–Einstein statistics, and the structure is frozen at every temperature. Anharmonicity, the long free paths of sound waves, any electrons' heat and a film's interfaces are left out.", "known_error": "It usually reads low, and it failed its check on films. For about 55 bulk oxide glasses at room temperature, it gave a median 0.8 of the measured value, and 0.65 to 1.1 for eight in ten. About a quarter of those were measured as diffusivities, which we multiplied by our own heat capacities. For 19 oxide and nitride films the median was 0.8 too, but that range was 0.5 to 1.6, and it predicted the changes between one laboratory's films no better than assuming none. In–Zn and In–Ga–Zn oxides read 0.45 to 0.75, and no oxide of Hf or Zr could be checked. Other temperatures are nearly unchecked, and the cold values can be much lower still, as Si₃N₄'s was at 100 K.", "at_300_k_w_per_m_k": 0.759, "along_x_y_and_z_at_300_k_w_per_m_k": [0.696, 0.788, 0.793], "by_temperature_w_per_m_k": {"100 K": 0.454, "150 K": 0.585, "200 K": 0.667, "250 K": 0.721, "300 K": 0.759, "400 K": 0.806, "500 K": 0.832, "600 K": 0.848}}, "dielectric_response": {"method": "Perturbation theory in r²SCAN+rVV10 by our DFT code, on a shifted 2×2×2 mesh, with the ions' part from the harmonic modes at Γ. One soft mode can dominate that part in a cell.", "known_error": "These weren't themselves checked against measurements. In 356 oxide cells both constants were a median 2% above those of a method in VASP, whose static constant erred by about 25% against measured oxides. That one was 1.6 to 1.8 times too high for five of nine films with much La or Zr, and only 0.4 to 0.6 of the four highest measured constants, those of Nb₂O₅, SrTa₂O₆, LaLuO₃ and a bismuth borate.", "electronic_dielectric_constant": 3.51, "static_dielectric_constant": 10.5, "mean_born_charges_e": {"Ga": 2.99, "Ge": 3.23, "Mg": 2.06, "O": -1.88, "Zn": 2.14}}, "run_times": ["r²SCAN+rVV10 relaxation, perturbation theory with a field and Allen–Feldman sums in our DFT code (98 atoms): 592 s on 16 vCPUs (AMD EPYC)."]}